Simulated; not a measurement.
{"formula": "MgAuAl", "space_group": "Pnma", "property": "relaxed structure and formation energy", "method": {"name": "r²SCAN", "program": "our DFT code", "known_error": "On alloys and other crystals with few anions or none in our tests, it missed measured formation enthalpies by 0.05 eV per atom and volumes by 1.5% on average. Its competing phases and elements may have used any of our builds. Put on one zero, their energies agreed within 0.13 meV per atom in nine of ten, but about one magnetic run in fifty ended in another state."}, "notes": ["A learned potential took the relaxation's first steps, and DFT finished it. No distortion of lower symmetry was looked for, except any that an order of spins or orbitals brings, so the crystal may be unstable against one.", "The values with spin–orbit coupling rest on a further run, with no atom moved. All the others leave it out. In our tests on six compounds, our DFT code and VASP differed by 0.01 eV per atom on average in the coupling's effect on the formation energy.", "The hull is built from a list of measured and predicted phases of these elements, in the same method. Most of those were relaxed by a learned potential and then loosely by DFT, which in a few left the potential's cell as it was.", "In our tests the cohesive energies of 22 transition metals missed by 0.4 eV per atom on average, and a compound carries its elements' errors in proportion.", "The states at the Fermi level are averaged over about 0.1 eV.", "The formation energy is relative to hcp Mg, fcc Au and fcc Al."], "values": {"formation_energy_eV_per_atom": -0.522, "energy_above_hull_meV_per_atom": 0, "cohesive_energy_eV_per_atom": 3.43, "band_gap_eV": 0.0, "states_at_fermi_level_per_eV_per_atom": 0.32, "unenhanced_sommerfeld_coefficient_mJ_per_K2_per_mol_of_atoms": 0.76, "density_g_per_cm3": 7.64, "volume_Å3_per_atom": 17.98, "magnetic_order": "none", "formation_energy_with_spin_orbit_eV_per_atom": -0.553, "band_gap_with_spin_orbit_eV": 0.0, "states_at_fermi_level_with_spin_orbit_per_eV_per_atom": 0.32, "dimensions_of_bonding": 3, "is_polar": false, "nearest_neighbours_Å": {"Au–Al": 2.58, "Mg–Au": 2.86}, "neighbours": {"Mg": "5 Au (2 at 2.86, 2 at 2.87 and 1 at 2.92 Å), 6 Al at 3.08 to 3.27 Å and 2 Mg at 3.39 Å", "Au": "4 Al (1 at 2.58, 1 at 2.61 and 2 at 2.62 Å) and 5 Mg (2 at 2.86, 2 at 2.87 and 1 at 2.92 Å)", "Al": "4 Au (1 at 2.58, 1 at 2.61 and 2 at 2.62 Å), 2 Al at 2.93 Å and 6 Mg at 3.08 to 3.27 Å [distorted cuboctahedron]"}, "shortest_distances_of_other_pairs_Å": {"Au–Au": 3.72}, "lowest_mixture_of_other_formulas": [{"formula": "AuAl2", "space_group": "Fm-3m", "share_of_atoms": 0.5, "formation_energy_eV_per_atom": -0.483, "structure_is_from": "the Materials Project"}, {"formula": "Mg2Au", "space_group": "Pnma", "share_of_atoms": 0.5, "formation_energy_eV_per_atom": -0.512}], "energy_above_that_mixture_meV_per_atom": -25}, "structure": {"cell": {"a": 6.62, "b": 4.083, "c": 7.983}, "sites": [["Mg", "4c", 0.0347, 0.25, 0.1668], ["Au", "4c", 0.2693, 0.25, 0.857], ["Al", "4c", 0.147, 0.25, 0.5501]], "relaxed_in": "r²SCAN", "before_relaxation": {"source": "a guess, made by putting other elements into another crystal's structure, and relaxing or resizing it with learned potentials", "space_group": "Pnma", "cell": {"a": 6.632, "b": 4.072, "c": 7.98}, "sites": [["Mg", "4c", 0.0359, 0.25, 0.1674], ["Au", "4c", 0.2664, 0.25, 0.86], ["Al", "4c", 0.1443, 0.25, 0.551]]}}, "notes_on_the_results": {"notes": ["An estimate puts this formula's other structure higher. It rests on a stored DFT result in ABINIT's r²SCAN, shifted by a fit to the scale of our DFT code's r²SCAN. Only the shift depends on a structure that a learned potential relaxed. The nearest is in space group P-62m, and is estimated to lie about 35 meV per atom higher.", "The relaxed crystal is itself among the listed phases, one built by analogy with a form of CaAuAl.", "No lower state came from starting with parallel spins."]}, "run_times": {"relaxation_and_ground_state": ["The learned potential PET-MAD, first guess at the structure, which DFT may not use (12 atoms): 14 s on 4 vCPUs (AMD EPYC).", "Our DFT code, r²SCAN single point, 4 runs (12 atoms): from 11 s (144 k-points, light settings) to 18 s (144 k-points, spin-polarised, light settings) on 4 vCPUs (AMD EPYC), summing to 58 s.", "Our DFT code, r²SCAN single point (12 atoms, 420 k-points): 9 s on 16 vCPUs (AMD EPYC).", "Our DFT code, r²SCAN relaxation, 2 runs (12 atoms): 11 s (200 k-points, 7 steps) and 17 s (420 k-points, 6 steps) on 16 vCPUs (AMD EPYC).", "Our DFT code, r²SCAN single point with band energies (12 atoms, 224 k-points, bands at 198 k-points): 9 s on 16 vCPUs (AMD EPYC).", "Our DFT code, r²SCAN single point with density of states (12 atoms, 108 k-points, 864-point k-mesh for the density of states): 9 s on 16 vCPUs (AMD EPYC).", "Our DFT code, r²SCAN+SOC single point with density of states (12 atoms, 108 k-points, 864-point k-mesh for the density of states): 28 s on 16 vCPUs (AMD EPYC).", "Together these used 27 vCPU-minutes."]}}